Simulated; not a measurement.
{"material": "amorphous SiO₂/largely crystalline HfO₂ with an oxide layer of 50% In and 50% Nd", "family": "dipole layers between amorphous silica and largely crystalline hafnia", "design": {"dopant": "Nd", "codopant": "In", "share": 50}, "added_cations_1e14_per_cm2": {"In": 3.63, "Nd": 3.63}, "method": "Learned potentials made this structure. NEP89 quenched the two films, and PET-MAD relaxed them, and then, with every mass set to 25 u, melted the middle of the stack at 5000 K, held it at 3200 K for 4.5 ps, cooled it to 1400 K in 9 ps and then to 100 K, and relaxed it. r²SCAN in our DFT code at 500 eV (PAW, Γ point, dipole correction) then relaxed it for up to 12 steps, towards 0.12 eV/Å. Atoms tagged 0 stayed where the potentials put them, and those tagged 2 moved as one body. The undoped stacks' and crystalline oxides' values were calculated beforehand in our DFT code, with the same PAW files. A threshold shift is the vacuum step of a blank, which is the same stack with a layer of HfO₂, less this stack's. The learned potential is poor for open 4f shells, so it melted La in place of Nd, and only the DFT relaxation tells the two apart. There Nd is trivalent, with its 4f electrons held in the core, so their levels are left out of the gap.", "check_against_measurements": "This method missed its check: for six elements, differences between mean shifts were 0.32 V off, where 0.25 was allowed and predicting no change gives 0.44. That supports a large change's direction, and not its size. The other quantities are unchecked. No measured shift was compared for In. No measured shift was compared for Nd.", "limits": "There is no silicon channel, gate metal or fixed charge, and the layer was put at the interface by hand. The potentials have no explicit long-range electrostatics. PET-MAD's energies favour large dipoles more than r²SCAN's do, so it probably exaggerates differences between layers. The slab's free faces can set its gap. The melt's height is fixed by an assumed volume for each oxide, which the added thickness mostly repeats.", "note": "This is one small glass. Its step scatters from glass to glass by 0.6 to 1.2 V, depending on the layer, so only the mean of many is a prediction. A state's shares are as our DFT code divides it among the atoms, and another division would give other shares.", "caution": "Some of these results are doubtful; see the notes after them.", "zero_of_the_shifts": "The blank only adds HfO₂ to HfO₂, which should shift nothing, yet its vacuum step lies 0.26 ± 0.05 V from that of the stack with no layer, for an unknown cause. So the zero of these shifts is unsure by about that much, and those from the blank were mostly more negative than the measured ones.", "threshold_shift_of_all_cells_V": {"mean": -0.443, "standard_error": 0.072, "cells": 127, "mean_from_the_stack_with_no_layer": -0.181}, "r2SCAN": {"vacuum_step_hafnia_less_silica_eV": -0.722, "slab_gap_eV": 3.544, "highest_filled_state_shares": {"Si": 0.0, "O": 0.95, "Hf": 0.05, "Nd": 0.0, "In": 0.0}, "lowest_empty_state_shares": {"Si": 0.04, "O": 0.59, "Hf": 0.08, "Nd": 0.03, "In": 0.27}, "threshold_shift_V": -0.822, "largest_force_left_eV_per_angstrom": 0.328, "dopants": {"In": {"effective_coordination_number": 4.99, "oxygen_bond_angstrom": 2.127, "share_of_its_oxygens_on_Si": 0.32, "share_of_its_oxygens_on_Hf": 0.74}, "Nd": {"effective_coordination_number": 6.31, "oxygen_bond_angstrom": 2.44, "share_of_its_oxygens_on_Si": 0.58, "share_of_its_oxygens_on_Hf": 0.73}}, "Si_O_Si_bridges": 39, "oxygens_on_one_Si": 18, "O_O_bonds": 0}, "structure_from_the_learned_potentials": {"cell_angstrom": [10.5, 10.5, 29.0], "elements": "Si O Si Si Si O O O O Si O O Si O O O O O Si O O Si O O Si Si O Si O Si O O O O Si O O Si O Si O O O Si Si O Si Si Si O Si O O O Si O O O O O O O O Si O O O O O Si O O Hf O Hf O O O O O O Hf O O O Hf Hf O Hf O O Hf Hf Hf O O Hf O Hf O O Hf Hf Hf O Hf O O O Hf O O Hf Hf Hf O O O O O O Hf O O Hf O O O O O O O O O O Hf O O Hf Hf O O O O Nd Nd O O In O O O O O O Nd O O O In In Nd O In", "tags": "00001001110001000001110011011001110110111000011011000011100110111100100022121212221221212222211121112112212222112212212112211122222111111211111111111111111111111111", "positions_angstrom": [[8.664, 9.329, 6.415], [10.185, 8.838, 6.354], [7.684, 6.596, 6.268], [7.259, 2.282, 8.694], [6.823, 0.158, 13.615], [2.057, 10.131, 6.336], [5.978, 1.662, 7.9], [3.558, 8.333, 12.258], [5.459, 5.236, 13.38], [2.804, 2.404, 9.263], [9.453, 3.037, 5.421], [3.985, 9.291, 7.811], [4.941, 5.082, 6.441], [9.428, 2.895, 11.777], [10.035, 4.465, 7.67], [1.264, 8.725, 8.4], [8.048, 9.364, 7.935], [1.68, 3.224, 8.468], [7.469, 8.053, 8.735], [3.623, 0.511, 12.292], [3.684, 7.305, 9.819], [0.97, 9.506, 16.63], [6.226, 5.941, 5.925], [8.746, 0.332, 5.805], [5.331, 4.401, 9.363], [6.433, 4.922, 12.128], [8.416, 2.32, 7.579], [8.002, 2.24, 11.625], [4.15, 3.268, 9.598], [5.539, 1.998, 6.355], [4.389, 0.881, 6.084], [3.378, 7.324, 18.913], [1.392, 7.688, 10.802], [7.655, 1.647, 10.131], [3.386, 0.126, 7.126], [2.135, 2.137, 10.789], [0.481, 4.936, 10.122], [2.026, 5.938, 6.289], [7.961, 0.902, 12.645], [4.487, 9.637, 11.897], [6.795, 3.788, 9.058], [6.88, 1.986, 5.432], [7.811, 8.13, 5.667], [4.512, 8.522, 9.113], [0.859, 4.606, 8.584], [6.74, 3.252, 12.102], [2.109, 0.72, 11.662], [1.22, 8.806, 6.778], [2.886, 7.185, 11.237], [5.582, 5.217, 10.755], [9.922, 4.499, 6.042], [8.8, 5.603, 5.646], [1.813, 5.718, 7.89], [5.887, 7.891, 8.594], [10.252, 5.734, 17.213], [5.842, 1.21, 14.349], [5.854, 9.689, 12.747], [4.932, 5.23, 8.045], [3.539, 5.602, 5.823], [1.983, 10.152, 10.479], [1.806, 8.282, 17.281], [0.9, 5.006, 5.525], [4.789, 9.613, 10.314], [0.93, 9.041, 9.944], [7.734, 7.856, 10.275], [9.953, 9.252, 10.366], [4.967, 3.49, 6.131], [1.839, 7.519, 6.036], [1.408, 5.565, 17.317], [8.409, 1.913, 6.008], [7.998, 6.759, 7.883], [3.024, 1.074, 8.369], [6.35, 5.196, 22.053], [7.462, 3.447, 21.762], [2.695, 1.336, 18.154], [10.183, 10.444, 21.565], [10.46, 5.427, 13.226], [7.793, 1.698, 23.576], [4.015, 7.606, 15.556], [4.984, 1.694, 23.528], [10.182, 3.44, 21.561], [3.686, 10.444, 23.151], [9.953, 7.004, 18.16], [2.214, 10.443, 21.759], [7.464, 10.449, 21.763], [8.683, 5.356, 14.38], [1.099, 1.694, 22.042], [7.886, 9.799, 14.523], [1.1, 8.694, 22.044], [2.542, 8.695, 23.574], [2.541, 1.696, 23.568], [8.938, 3.444, 23.149], [1.1, 5.193, 22.043], [5.334, 5.89, 15.765], [3.283, 5.128, 15.161], [1.983, 3.073, 13.385], [6.351, 8.698, 22.051], [2.808, 3.32, 18.868], [5.228, 6.787, 19.399], [6.136, 5.112, 19.914], [4.934, 10.447, 21.568], [1.277, 7.159, 19.117], [9.85, 10.0, 13.695], [8.938, 10.446, 23.151], [7.795, 5.195, 23.579], [9.794, 0.055, 19.462], [10.236, 1.695, 23.521], [4.985, 5.195, 23.527], [2.212, 6.944, 21.761], [6.348, 1.697, 22.052], [5.73, 7.335, 17.488], [1.018, 0.522, 12.855], [3.687, 6.943, 23.153], [3.684, 3.444, 23.152], [5.653, 0.021, 19.265], [10.181, 6.943, 21.561], [4.984, 8.694, 23.524], [9.645, 4.33, 17.781], [2.541, 5.194, 23.573], [10.036, 6.17, 15.676], [4.738, 1.829, 18.054], [8.94, 6.944, 23.152], [7.794, 8.7, 23.578], [6.26, 1.758, 19.987], [0.511, 3.364, 19.209], [1.013, 5.246, 19.91], [4.933, 6.944, 21.568], [10.236, 5.192, 23.518], [4.933, 3.444, 21.569], [2.213, 3.446, 21.756], [10.236, 8.689, 23.52], [3.27, 2.428, 15.922], [5.967, 8.592, 19.904], [1.039, 2.662, 17.227], [1.25, 1.45, 19.748], [3.98, 8.569, 17.263], [4.514, 5.068, 17.701], [7.462, 6.948, 21.768], [2.882, 4.228, 16.913], [9.333, 2.366, 16.671], [10.231, 10.004, 17.534], [3.619, 10.169, 18.812], [9.474, 1.976, 18.836], [7.23, 6.405, 15.349], [7.751, 8.985, 16.918], [1.65, 6.759, 14.275], [2.628, 5.905, 12.163], [8.72, 3.639, 15.257], [1.552, 1.732, 14.899], [2.139, 0.155, 16.484], [5.655, 3.843, 15.647], [7.957, 9.997, 18.996], [7.748, 1.231, 16.768], [0.746, 8.875, 19.899], [5.618, 9.923, 17.219], [9.517, 6.971, 11.161], [10.13, 1.164, 15.184], [7.854, 5.604, 12.443], [9.983, 8.216, 13.076], [5.886, 1.888, 16.311], [0.725, 3.926, 11.951], [4.315, 3.273, 13.726], [0.491, 9.078, 15.155], [4.993, 3.444, 19.423]]}, "structure_after_r2SCAN": {"cell_angstrom": [10.5, 10.5, 29.0], "elements": "Si O Si Si Si O O O O Si O O Si O O O O O Si O O Si O O Si Si O Si O Si O O O O Si O O Si O Si O O O Si Si O Si Si Si O Si O O O Si O O O O O O O O Si O O O O O Si O O Hf O Hf O O O O O O Hf O O O Hf Hf O Hf O O Hf Hf Hf O O Hf O Hf O O Hf Hf Hf O Hf O O O Hf O O Hf Hf Hf O O O O O O Hf O O Hf O O O O O O O O O O Hf O O Hf Hf O O O O Nd Nd O O In O O O O O O Nd O O O In In Nd O In", "tags": "00001001110001000001110011011001110110111000011011000011100110111100100022121212221221212222211121112112212222112212212112211122222111111211111111111111111111111111", "positions_angstrom": [[8.664, 9.329, 6.415], [10.185, 8.838, 6.354], [7.684, 6.596, 6.268], [7.259, 2.282, 8.694], [6.91, -0.004, 13.42], [2.057, 10.131, 6.336], [5.978, 1.662, 7.9], [3.552, 8.303, 12.194], [5.616, 5.123, 13.267], [2.824, 2.409, 9.225], [9.453, 3.037, 5.421], [3.985, 9.291, 7.811], [4.941, 5.082, 6.441], [9.495, 2.77, 11.656], [10.035, 4.465, 7.67], [1.264, 8.725, 8.4], [8.048, 9.364, 7.935], [1.68, 3.224, 8.468], [7.469, 8.053, 8.735], [3.761, 0.482, 12.222], [3.684, 7.29, 9.763], [1.08, 9.148, 16.109], [6.226, 5.941, 5.925], [8.746, 0.332, 5.805], [5.341, 4.382, 9.33], [6.534, 4.809, 11.986], [8.416, 2.32, 7.579], [8.069, 2.124, 11.535], [4.175, 3.246, 9.571], [5.539, 1.998, 6.355], [4.389, 0.881, 6.084], [3.558, 7.054, 18.466], [1.408, 7.596, 10.764], [7.686, 1.56, 10.051], [3.386, 0.126, 7.126], [2.182, 2.076, 10.724], [0.479, 4.925, 10.108], [2.026, 5.938, 6.289], [8.037, 0.715, 12.431], [4.55, 9.553, 11.863], [6.82, 3.788, 9.053], [6.88, 1.986, 5.432], [7.811, 8.13, 5.667], [4.512, 8.522, 9.113], [0.859, 4.606, 8.584], [6.786, 3.138, 11.965], [2.253, 0.654, 11.565], [1.22, 8.806, 6.778], [2.931, 7.123, 11.192], [5.588, 5.192, 10.709], [9.922, 4.499, 6.042], [8.8, 5.603, 5.646], [1.813, 5.718, 7.89], [5.887, 7.891, 8.594], [10.429, 5.46, 16.875], [5.899, 1.131, 13.951], [5.936, 9.44, 12.66], [4.932, 5.23, 8.045], [3.539, 5.602, 5.823], [2.194, 10.071, 10.374], [1.958, 7.919, 16.719], [0.9, 5.006, 5.525], [4.856, 9.591, 10.286], [1.027, 9.027, 10.004], [7.909, 7.932, 10.23], [10.202, 9.378, 10.842], [4.967, 3.49, 6.131], [1.839, 7.519, 6.036], [1.59, 5.272, 16.857], [8.409, 1.913, 6.008], [7.998, 6.759, 7.883], [3.024, 1.074, 8.369], [6.607, 4.881, 21.562], [7.719, 3.131, 21.272], [2.878, 0.963, 17.791], [10.44, 10.129, 21.074], [10.638, 5.408, 12.942], [8.05, 1.382, 23.086], [4.141, 7.301, 15.14], [5.241, 1.379, 23.038], [10.439, 3.124, 21.07], [3.943, 10.128, 22.661], [10.13, 6.664, 17.888], [2.471, 10.128, 21.269], [7.72, 10.133, 21.272], [8.889, 5.377, 14.056], [1.355, 1.378, 21.551], [7.953, 9.688, 14.357], [1.357, 8.378, 21.554], [2.799, 8.38, 23.084], [2.798, 1.381, 23.077], [9.195, 3.129, 22.659], [1.357, 4.877, 21.552], [5.504, 5.646, 15.411], [3.459, 4.82, 14.849], [2.07, 2.917, 13.267], [6.608, 8.383, 21.56], [2.995, 2.963, 18.473], [5.404, 6.467, 18.956], [6.406, 4.825, 19.435], [5.191, 10.131, 21.078], [1.487, 6.846, 18.702], [9.859, 9.723, 13.196], [9.194, 10.131, 22.661], [8.052, 4.88, 23.088], [9.962, -0.313, 18.936], [10.493, 1.38, 23.03], [5.241, 4.88, 23.036], [2.469, 6.628, 21.27], [6.605, 1.382, 21.561], [5.883, 7.077, 17.059], [1.165, 0.364, 12.702], [3.944, 6.628, 22.662], [3.941, 3.128, 22.661], [6.002, -0.287, 18.762], [10.438, 6.628, 21.07], [5.241, 8.378, 23.034], [9.832, 4.044, 17.401], [2.798, 4.878, 23.082], [10.207, 6.084, 15.411], [4.902, 1.464, 17.762], [9.197, 6.629, 22.662], [8.051, 8.385, 23.087], [6.579, 1.452, 19.512], [0.71, 3.034, 18.773], [1.272, 4.91, 19.441], [5.19, 6.629, 21.077], [10.493, 4.877, 23.027], [5.19, 3.129, 21.078], [2.47, 3.13, 21.265], [10.493, 8.374, 23.03], [3.536, 2.085, 15.551], [6.182, 8.269, 19.427], [1.277, 2.44, 16.755], [1.45, 1.105, 19.296], [4.157, 8.304, 16.862], [4.643, 4.804, 17.405], [7.719, 6.632, 21.277], [3.047, 3.877, 16.577], [9.401, 2.197, 16.198], [10.282, 9.492, 17.006], [3.834, 9.802, 18.32], [9.735, 1.6, 18.316], [7.412, 6.335, 15.113], [7.882, 8.498, 16.403], [1.935, 6.488, 14.275], [2.781, 5.816, 12.073], [8.934, 3.613, 14.83], [1.642, 1.426, 14.648], [2.19, -0.132, 16.119], [5.787, 3.629, 15.361], [8.106, 9.687, 18.477], [7.768, 1.285, 16.461], [0.988, 8.596, 19.406], [5.833, 9.635, 16.698], [9.598, 6.838, 11.089], [10.154, 0.908, 14.811], [7.975, 5.474, 12.142], [9.417, 7.863, 13.067], [5.864, 1.622, 15.944], [0.802, 3.77, 11.87], [4.421, 3.078, 13.478], [0.726, 8.829, 14.575], [5.276, 3.141, 18.964]]}, "notes_on_the_results": {"known_limit": "Where our DFT code holds a lanthanide's 4f shell in the core, it uses pslibrary's PAW files with an added f projector. That projector was set by agreement with VASP, so a repeat in VASP isn't wholly independent. "}, "run_times": ["melt and quench of 2 cells with the learned potential PET-MAD, 64 runs (164 atoms): 2,757 to 4,960 s each on 4 vCPUs (AMD EPYC, Intel Xeon).", "r²SCAN relaxation in our DFT code, 127 runs (164 atoms): 118 to 1,465 s each on 16 vCPUs (AMD EPYC, Intel Xeon).", "HSE06 single point in our DFT code, 4 runs (164 atoms): 840 to 1,235 s each on 16 vCPUs (Intel Xeon)."]}